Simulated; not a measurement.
{"formula": "Ca2Pb", "space_group": "Pnma", "property": "point defect", "of": {"defect": "N on Pb's site"}, "method": {"name": "r²SCAN supercell at one k-point, searched from several starting structures in PBEsol, corrected for its size, and set against HSE06's band edges", "program": "VASP 6.6.1, with our DFT code for the band edges and the permittivity, and pydefect 0.10.1 for the correction"}, "notes": ["Charges from +1 to −3 were calculated, in a supercell of 48 atoms whose images lie 12.5 Å apart. There, at one mean-value k-point, away from Γ, VASP relaxed 21 defect structures with PBEsol, and then, with r²SCAN, the best at each charge that the defect held. A relaxation stops, often at its first step in the second functional, once it is predicted to gain under 4 meV more in the first or 8 meV in the second, and that gain is counted. One that runs out of steps may have up to 50 meV left. The size correction (after Kumagai and Oba) uses a static permittivity of 23 to 28 by axis, from our DFT code's perturbation theory with r²SCAN. That functional gives this crystal a direct gap of only 0.31 eV, so the permittivity is a rough one, from a coarse k-mesh that avoids the points of high symmetry.", "N₂ is taken as no richer than at 1000 K and 1 bar, and all else is at 0 K.", "The remaining notes are on the crystal's structure and ground state.", "The ground state's two gaps alone don't show whether spin–orbit coupling has inverted the bands.", "Without spin–orbit coupling, the gap in r²SCAN of a compound of Pb, Bi or Po can be far wider than the real one, as it is in PbTe and Bi₂Te₃.", "With spin–orbit coupling a gap in r²SCAN is usually too narrow, unless the bands are inverted, so it needn't be nearer the real one than the gap without."], "caution": "Some of these results are doubtful; see the notes after them.", "values": {"host_band_gap_eV": 0.36, "stable_charges": null, "transition_levels": [{"charges": "+1/0", "above_valence_band_eV": null, "below_conduction_band_eV": null}], "formation_energy_with_fermi_level_at_valence_band_top_eV": {"+1": 1.63, "0": null}, "formation_energy_with_fermi_level_in_mid_gap_eV": 1.81, "growth_for_these_energies": {"favours_the_defect": "most", "chemical_potentials_from_elements_at_0_K_eV": {"N": -2.16, "Pb": -1.02}, "in_equilibrium_with": ["solid Ca₆Pb₂N from Alexandria"]}}, "structure": {"cell": {"a": 7.991, "b": 5.111, "c": 9.581}, "sites": [["Ca", "4c", 0.021, 0.25, 0.184], ["Ca", "4c", 0.1575, 0.25, 0.5717], ["Pb", "4c", 0.2507, 0.25, 0.8928]], "relaxed_in": "r²SCAN", "starting_structure": "a calculated one from the Materials Project"}, "ground_state": {"method": "r²SCAN", "program": "our DFT code", "energy_above_hull_meV_per_atom": 0, "magnetic_order": "none"}, "notes_on_the_results": {"notes": ["Aligned by the mean electrostatic potential, HSE06's valence-band top lies 0.02 eV below r²SCAN's, and its conduction-band bottom 0.03 eV above r²SCAN's, whose gap is 0.31 eV with the supercell's settings. These values leave out spin–orbit coupling, which narrows the ground state's gap by 0.12 eV. Unless it is said below, a deep level stays put while those edges move, so its depth changes by that edge's shift.", "The level (+1/0) isn't settled: at a charge of 0, not every starting structure settled in the search for a distortion that traps its electron. Whatever that state's energy, the charges +1 and −1 cross 0.23 eV above the valence-band top and 0.13 eV below the conduction-band bottom, so the donor level is at least that deep.", "At a charge of +1, it has 5 Ca at 2.34 to 2.39 Å, where Pb had 9 Ca at 3.16 to 3.72 Å (of which 5 Ca are now 4.97 to 5.16 Å away), and lies 2.0 Å off the site. At a charge of −1, it has 5 Ca at 2.27 to 2.35 Å, where Pb had 9 Ca at 3.16 to 3.72 Å (of which 5 Ca are now 4.97 to 5.16 Å away), and lies 2.2 Å off the site.", "Not every starting structure settled in the search for a distortion that traps an electron at a charge of +1, so a lower state at a charge of 0 may have been missed.", "These further numbers aren't settled. A state at a charge of 0 isn't counted, since a carrier might trap itself more deeply. If it is counted, then by r²SCAN's own states, at +1, 0, −1, −2 and −3, (+1/0) lies 0.02 eV above the valence-band top. The formation energy in mid-gap is then 1.65 eV, under the conditions of growth that favour the defect most.", "Whether a charge more negative than 0 is stable isn't known, since that turns on an energy that this method can't give.", "These numbers aren't settled, and are only for information. The charges that came out stable are +1 and −1. With the Fermi level at the valence-band top, the formation energy came out at 1.99 eV or less at a charge of 0, 2.09 eV at −1, 2.51 eV at −2 and 3.49 eV at −3. A bound isn't a run's energy, but that of the next charge with a weakly bound carrier added. Counted from the valence-band top, the runs put the level (+1/−1) at 0.23 eV.", "At a charge of +1 and −1 it has moved so far that it is really an interstitial beside a vacancy. Only the nearest neighbours are listed, so longer bonds may be left out."], "on_the_method": {"known_error": "Twenty donors' levels were 0.15 eV from measured ones on average, but the seven deeper than 0.1 eV were 0.4 off and the worst 1.4; formation energies were 0.5 eV off for Schottky and Frenkel pairs, nearly all in halides, and a like calculation of neutral oxygen vacancies was 0.8 eV off."}}, "run_times": {"this_property": ["Our DFT code, r²SCAN single point (12 atoms, 24 k-points): 11 s on 4 vCPUs (AMD EPYC).", "Our DFT code, HSE06 single point with band energies (12 atoms, 54 k-points, bands at 3 k-points): 3.8 min on 16 vCPUs (AMD EPYC).", "Our DFT code, r²SCAN single point with band energies (12 atoms, 54 k-points, bands at 4 k-points): 16 s on 4 vCPUs (AMD EPYC).", "Our DFT code, r²SCAN DFPT permittivity and Born charges with their ground state (12 atoms, 45 k-points): 4.2 min on 16 vCPUs (AMD EPYC).", "Our DFT code, r²SCAN DFPT Γ-point phonons with their ground state (12 atoms, 45 k-points): 14 min on 16 vCPUs (AMD EPYC).", "pydefect, finite-size charge corrections, 21 runs: 2 to 3 s each on 4 vCPUs, summing to 43 s.", "Its runs, timed or not, include those on the perfect crystal, and any on an element, but not those behind its hull of competing phases."]}}